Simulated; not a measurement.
{"material": "amorphous SiO₂/largely crystalline HfO₂ with an oxide layer of 50% In and 50% Na", "family": "dipole layers between amorphous silica and largely crystalline hafnia", "design": {"dopant": "Na", "codopant": "In", "share": 50}, "added_cations_1e14_per_cm2": {"In": 3.63, "Na": 3.63}, "method": "Learned potentials made this structure. NEP89 quenched the two films, and PET-MAD relaxed them, and then, with every mass set to 25 u, melted the middle of the stack at 5000 K, held it at 3200 K for 4.5 ps, cooled it to 1400 K in 9 ps and then to 100 K, and relaxed it. r²SCAN at 500 eV (PAW, Γ point, dipole correction) then relaxed it for up to 12 steps, towards 0.12 eV/Å. Atoms tagged 0 stayed where the potentials put them, and those tagged 2 moved as one body. The undoped stacks' and crystalline oxides' values were calculated beforehand in the DFT code, with the same PAW files. A threshold shift is the vacuum step of a blank, which is the same stack with a layer of HfO₂, less this stack's.", "check_against_measurements": "This method missed its check: for six elements, differences between mean shifts were 0.32 V off, where 0.25 was allowed and predicting no change gives 0.44. That supports a large change's direction, and not its size. The other quantities are unchecked. No measured shift was compared for In. No measured shift was compared for Na.", "limits": "There is no silicon channel, gate metal or fixed charge, and the layer was put at the interface by hand. The potentials have no explicit long-range electrostatics. PET-MAD's energies favour large dipoles more than r²SCAN's do, so it probably exaggerates differences between layers. The slab's free faces can set its gap. The melt's height is fixed by an assumed volume for each oxide, which the added thickness mostly repeats.", "note": "This is one small glass. Its step scatters from glass to glass by 0.6 to 1.2 V, depending on the layer, so only the mean of many is a prediction. A state's shares are as the DFT code divides it among the atoms, and another division would give other shares.", "zero_of_the_shifts": "The blank only adds HfO₂ to HfO₂, which should shift nothing, yet its vacuum step lies 0.26 ± 0.05 V from that of the stack with no layer, for an unknown cause. So the zero of these shifts is unsure by about that much, and those from the blank were mostly more negative than the measured ones.", "threshold_shift_of_all_cells_V": {"mean": -0.918, "standard_error": 0.085, "cells": 128, "mean_from_the_stack_with_no_layer": -0.653}, "r2SCAN": {"vacuum_step_hafnia_less_silica_eV": -0.197, "slab_gap_eV": 2.821, "highest_filled_state_shares": {"O": 0.95, "Si": 0.0, "Hf": 0.05, "Na": 0.0, "In": 0.0}, "lowest_empty_state_shares": {"O": 0.51, "Si": 0.05, "Hf": 0.02, "Na": 0.05, "In": 0.36}, "threshold_shift_V": -1.422, "largest_force_left_eV_per_angstrom": 0.047, "dopants": {"In": {"effective_coordination_number": 4.27, "oxygen_bond_angstrom": 2.101, "share_of_its_oxygens_on_Si": 0.5, "share_of_its_oxygens_on_Hf": 0.5}, "Na": {"effective_coordination_number": 4.06, "oxygen_bond_angstrom": 2.459, "share_of_its_oxygens_on_Si": 0.47, "share_of_its_oxygens_on_Hf": 0.65}}, "Si_O_Si_bridges": 43, "oxygens_on_one_Si": 10, "O_O_bonds": 0}, "structure_from_the_learned_potentials": {"cell_angstrom": [10.5, 10.5, 29.0], "elements": "O O O O O O Si Si O Si Si O Si Si O O O Si O O O O O Si O Si O O O O O O Si O O Si Si Si O Si O O O O Si O O O Si O O Si Si Si O Si O O O Si O Si O O O Si O O O Si O O O Hf O Hf O O Hf O O O O O Hf Hf O O O O O O Hf O Hf O O O O Hf O O O O O O Hf Hf Hf Hf O O Hf O O O Hf Hf O O O Hf O O O Hf Hf Hf O Hf O O O Hf Hf O O Hf O O O O O Hf Na Na O O In O O O O Na In In In Na O O", "tags": "0100101101011100000011111000011001011101100101010000111000100011111111112112211222121222121121121111222111121211222221222121222221211211121121111111111111111111", "positions_angstrom": [[6.141, 8.973, 7.581], [10.249, 3.374, 12.426], [9.391, 1.949, 9.341], [10.166, 5.298, 6.535], [0.69, 7.769, 10.289], [6.963, 2.756, 8.693], [8.344, 3.185, 9.423], [1.732, 9.989, 15.601], [1.742, 6.793, 5.763], [4.776, 9.037, 10.768], [8.683, 5.002, 7.141], [8.989, 0.325, 11.399], [8.621, 3.366, 12.489], [3.539, 2.489, 12.802], [5.403, 3.307, 6.735], [3.148, 7.397, 7.94], [1.824, 9.548, 8.264], [3.17, 6.574, 6.535], [3.683, 3.306, 8.713], [4.172, 9.455, 9.33], [5.894, 10.043, 11.309], [7.642, 9.52, 13.908], [8.997, 6.322, 10.983], [3.258, 3.759, 10.222], [6.485, 5.409, 10.975], [0.199, 6.823, 6.285], [8.494, 9.266, 6.857], [4.538, 7.1, 5.806], [6.724, 8.22, 5.286], [3.592, 9.001, 11.912], [3.152, 0.912, 12.887], [7.877, 6.436, 6.919], [0.592, 8.653, 8.851], [1.658, 3.85, 10.567], [10.077, 9.801, 9.334], [9.042, 0.415, 9.801], [10.38, 7.012, 11.497], [6.27, 9.926, 15.008], [7.638, 0.006, 9.095], [7.682, 5.942, 11.888], [4.896, 9.672, 14.12], [3.407, 5.007, 6.786], [8.854, 4.558, 8.714], [0.8, 5.808, 12.162], [5.357, 8.448, 6.224], [8.059, 2.164, 13.378], [4.016, 9.436, 6.566], [3.903, 2.686, 11.232], [8.147, 7.855, 6.075], [7.968, 3.675, 6.455], [6.979, 1.038, 6.748], [7.304, 10.127, 7.568], [3.5, 9.869, 13.286], [5.208, 5.936, 10.138], [4.746, 2.862, 13.73], [4.506, 4.257, 7.702], [0.11, 7.644, 7.687], [5.345, 5.358, 8.616], [7.299, 7.266, 12.746], [3.329, 9.028, 8.014], [9.567, 7.525, 5.307], [6.842, 2.643, 7.083], [8.02, 3.263, 10.991], [8.576, 10.5, 18.024], [5.23, 7.506, 10.441], [8.432, 8.033, 13.644], [3.826, 5.238, 10.627], [1.883, 1.094, 15.392], [8.113, 4.825, 12.993], [1.096, 4.19, 12.062], [0.811, 7.409, 17.553], [9.825, 8.092, 12.682], [10.36, 3.57, 23.713], [3.544, 9.373, 18.298], [10.321, 7.854, 19.804], [10.358, 10.26, 22.187], [5.108, 9.142, 21.9], [6.897, 5.293, 19.97], [5.078, 6.636, 19.57], [5.108, 6.42, 21.701], [5.109, 3.89, 21.891], [6.856, 3.571, 23.71], [3.359, 2.497, 19.753], [8.608, 9.145, 21.894], [5.171, 1.404, 19.59], [6.858, 5.009, 22.181], [10.361, 6.376, 23.652], [10.356, 1.127, 23.664], [6.88, 2.544, 19.779], [1.607, 9.14, 21.896], [10.301, 5.249, 20.018], [3.421, 5.277, 20.069], [1.607, 7.668, 23.284], [3.444, 0.018, 20.059], [3.421, 3.982, 18.384], [8.609, 3.895, 21.898], [6.874, 0.008, 20.015], [2.119, 9.401, 14.038], [0.001, 4.321, 16.18], [6.864, 9.213, 18.253], [5.116, 1.169, 21.703], [8.608, 6.423, 21.698], [3.355, 8.816, 23.715], [5.188, 0.057, 18.071], [3.117, 7.75, 19.464], [1.62, 10.266, 18.298], [6.904, 3.982, 18.264], [1.608, 2.421, 23.289], [8.586, 6.71, 19.596], [5.108, 7.669, 23.287], [1.695, 5.128, 18.198], [8.67, 2.786, 18.013], [10.36, 5.007, 22.181], [3.359, 6.374, 23.656], [1.613, 6.417, 21.698], [10.356, 8.818, 23.711], [3.358, 10.254, 22.186], [10.281, 9.26, 18.158], [6.858, 6.377, 23.655], [6.859, 8.818, 23.713], [8.609, 1.175, 21.703], [1.591, 1.314, 19.593], [1.61, 3.888, 21.894], [8.583, 7.947, 17.856], [3.36, 3.568, 23.711], [3.359, 5.006, 22.182], [8.607, 7.673, 23.283], [5.11, 2.423, 23.285], [3.361, 1.126, 23.656], [8.615, 1.361, 19.568], [1.604, 1.168, 21.706], [8.694, 5.364, 17.989], [6.547, 8.911, 16.179], [6.858, 10.26, 22.188], [10.378, 3.918, 18.396], [10.291, 0.016, 20.0], [5.093, 5.28, 18.091], [8.609, 2.422, 23.29], [5.103, 7.995, 18.049], [10.391, 2.513, 19.859], [6.863, 1.128, 23.663], [1.531, 2.633, 17.929], [5.162, 2.724, 17.934], [1.456, 6.618, 19.549], [2.802, 6.782, 16.488], [6.604, 6.501, 16.061], [0.247, 9.585, 16.087], [6.876, 7.816, 19.779], [9.823, 6.426, 16.474], [6.824, 4.041, 16.234], [8.708, 7.191, 14.963], [2.198, 3.501, 13.117], [3.427, 3.917, 16.232], [0.439, 10.217, 12.534], [5.256, 2.825, 15.702], [1.619, 3.053, 15.781], [7.223, 0.557, 12.401], [8.339, 2.266, 15.744], [2.942, 9.2, 16.387], [6.392, 0.99, 15.282]]}, "structure_after_r2SCAN": {"cell_angstrom": [10.5, 10.5, 29.0], "elements": "O O O O O O Si Si O Si Si O Si Si O O O Si O O O O O Si O Si O O O O O O Si O O Si Si Si O Si O O O O Si O O O Si O O Si Si Si O Si O O O Si O Si O O O Si O O O Si O O O Hf O Hf O O Hf O O O O O Hf Hf O O O O O O Hf O Hf O O O O Hf O O O O O O Hf Hf Hf Hf O O Hf O O O Hf Hf O O O Hf O O O Hf Hf Hf O Hf O O O Hf Hf O O Hf O O O O O Hf Na Na O O In O O O O Na In In In Na O O", "tags": "0100101101011100000011111000011001011101100101010000111000100011111111112112211222121222121121121111222111121211222221222121222221211211121121111111111111111111", "positions_angstrom": [[6.141, 8.973, 7.581], [10.282, 3.365, 12.373], [9.391, 1.949, 9.341], [10.166, 5.298, 6.535], [0.718, 7.752, 10.269], [6.963, 2.756, 8.693], [8.345, 3.181, 9.426], [1.757, 9.796, 15.552], [1.742, 6.793, 5.763], [4.804, 9.021, 10.755], [8.683, 5.002, 7.141], [8.957, 0.318, 11.408], [8.66, 3.35, 12.474], [3.563, 2.404, 12.757], [5.403, 3.307, 6.735], [3.148, 7.397, 7.94], [1.824, 9.548, 8.264], [3.17, 6.574, 6.535], [3.683, 3.306, 8.713], [4.172, 9.455, 9.33], [5.904, 10.043, 11.304], [7.68, 9.437, 13.877], [9.074, 6.265, 10.958], [3.283, 3.73, 10.228], [6.544, 5.393, 10.931], [0.199, 6.823, 6.285], [8.494, 9.266, 6.857], [4.538, 7.1, 5.806], [6.724, 8.22, 5.286], [3.609, 8.934, 11.87], [3.161, 0.834, 12.864], [7.877, 6.436, 6.919], [0.592, 8.653, 8.851], [1.684, 3.848, 10.539], [10.077, 9.801, 9.334], [9.038, 0.412, 9.816], [10.436, 6.983, 11.49], [6.29, 9.8, 14.946], [7.638, 0.006, 9.095], [7.742, 5.913, 11.847], [4.9, 9.556, 14.078], [3.407, 5.007, 6.786], [8.854, 4.558, 8.714], [0.874, 5.791, 12.162], [5.357, 8.448, 6.224], [8.139, 2.146, 13.377], [4.016, 9.436, 6.566], [3.898, 2.599, 11.182], [8.147, 7.855, 6.075], [7.968, 3.675, 6.455], [6.979, 1.038, 6.748], [7.304, 10.127, 7.568], [3.505, 9.782, 13.25], [5.24, 5.919, 10.145], [4.809, 2.767, 13.644], [4.506, 4.257, 7.702], [0.11, 7.644, 7.687], [5.345, 5.358, 8.616], [7.34, 7.243, 12.67], [3.329, 9.028, 8.014], [9.567, 7.525, 5.307], [6.842, 2.643, 7.083], [8.021, 3.247, 10.99], [8.601, 10.303, 17.948], [5.257, 7.492, 10.409], [8.464, 7.962, 13.614], [3.888, 5.185, 10.667], [1.949, 0.902, 15.373], [8.153, 4.808, 12.97], [1.141, 4.166, 12.044], [0.807, 7.202, 17.467], [9.866, 8.048, 12.666], [10.385, 3.357, 23.63], [3.571, 9.156, 18.213], [10.345, 7.659, 19.725], [10.383, 10.048, 22.104], [5.134, 8.929, 21.817], [6.927, 5.09, 19.888], [5.101, 6.436, 19.494], [5.133, 6.207, 21.618], [5.134, 3.678, 21.808], [6.882, 3.358, 23.627], [3.386, 2.295, 19.677], [8.633, 8.933, 21.811], [5.187, 1.195, 19.508], [6.883, 4.796, 22.098], [10.386, 6.164, 23.569], [10.381, 0.914, 23.581], [6.892, 2.342, 19.7], [1.632, 8.928, 21.812], [10.329, 5.049, 19.933], [3.448, 5.068, 19.985], [1.633, 7.455, 23.201], [3.466, -0.196, 19.967], [3.448, 3.787, 18.324], [8.634, 3.682, 21.815], [6.894, -0.195, 19.928], [2.125, 9.276, 13.968], [-0.009, 4.101, 16.106], [6.89, 9.019, 18.191], [5.141, 0.956, 21.62], [8.633, 6.21, 21.615], [3.38, 8.604, 23.632], [5.199, -0.141, 17.979], [3.14, 7.537, 19.372], [1.647, 10.063, 18.205], [6.933, 3.788, 18.205], [1.633, 2.208, 23.206], [8.606, 6.52, 19.531], [5.133, 7.457, 23.204], [1.723, 4.929, 18.107], [8.69, 2.587, 17.945], [10.386, 4.794, 22.098], [3.384, 6.161, 23.573], [1.638, 6.205, 21.615], [10.382, 8.605, 23.628], [3.383, 10.042, 22.103], [10.299, 9.067, 18.073], [6.883, 6.164, 23.572], [6.884, 8.606, 23.63], [8.634, 0.962, 21.62], [1.617, 1.1, 19.517], [1.635, 3.675, 21.811], [8.592, 7.748, 17.779], [3.385, 3.355, 23.628], [3.384, 4.794, 22.098], [8.633, 7.46, 23.2], [5.135, 2.21, 23.202], [3.386, 0.913, 23.573], [8.638, 1.159, 19.494], [1.63, 0.955, 21.623], [8.717, 5.167, 17.917], [6.562, 8.787, 16.111], [6.884, 10.048, 22.105], [10.397, 3.713, 18.335], [10.319, -0.189, 19.906], [5.117, 5.084, 18.018], [8.634, 2.21, 23.207], [5.144, 7.789, 17.968], [10.415, 2.311, 19.788], [6.888, 0.915, 23.58], [1.553, 2.432, 17.868], [5.185, 2.523, 17.845], [1.474, 6.418, 19.468], [2.782, 6.532, 16.37], [6.562, 6.341, 16.034], [0.257, 9.406, 15.998], [6.899, 7.618, 19.717], [9.817, 6.216, 16.396], [6.846, 3.906, 16.168], [8.718, 7.072, 14.903], [2.239, 3.438, 13.072], [3.441, 3.742, 16.154], [0.364, 10.232, 12.661], [5.279, 2.698, 15.635], [1.634, 2.86, 15.752], [7.2, 0.558, 12.465], [8.405, 2.222, 15.676], [2.953, 8.958, 16.303], [6.432, 0.883, 15.122]]}, "run_times": ["melt and quench of 2 cells with the learned potential PET-MAD, 64 runs (160 atoms): 1,886 to 6,805 s each on 4 vCPUs (AMD EPYC, Intel Xeon).", "r²SCAN relaxation, 128 runs (160 atoms): 115 to 591 s each on 16 vCPUs (AMD EPYC, Intel Xeon).", "HSE06 single point, 4 runs (160 atoms): 429 to 851 s each on 16 vCPUs (AMD EPYC, Intel Xeon)."]}